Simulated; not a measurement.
{"formula": "Ru2ZrSn", "space_group": "Fm-3m", "property": "dielectric response", "method": {"name": "r²SCAN perturbation theory, at 0 K", "program": "dft", "known_error": "In our tests against measurements, in r²SCAN, electronic permittivities were typically 5% off (81 crystals)."}, "notes": ["HSE06, or a U, can also open a gap in a crystal that is really a metal, and an insulator's response then doesn't apply to it.", "The remaining notes are on the crystal's structure and ground state.", "The ground state's two gaps alone don't show whether spin–orbit coupling has inverted the bands."], "caution": "The crystal's structure or ground state is in some doubt; see the notes after the results.", "structure": {"cell": {"a": 6.434}, "sites": [["Ru", "8c", 0.25, 0.25, 0.25], ["Zr", "4a", 0, 0, 0], ["Sn", "4b", 0.5, 0.5, 0.5]], "relaxed_in": "r²SCAN", "starting_structure": "a calculated one from the Open Quantum Materials Database"}, "values": {"static_permittivity": null, "electronic_permittivity": null, "ionic_permittivity": null, "refractive_index": null, "principal_refractive_indices": null, "birefringence": null, "reflectance_below_the_gap": null, "electronic_polarisability_Å3_per_formula_unit": null, "static_permittivity_tensor": null, "electronic_permittivity_tensor": null, "born_charges_e": null, "infrared_active_frequencies_cm-1": null, "permittivity_that_each_adds": null, "other_optical_frequencies_cm-1": null, "highest_polar_longitudinal_frequency_cm-1": null}, "ground_state": {"method": "r²SCAN", "program": "dft", "energy_above_hull_meV_per_atom": 0, "magnetic_order": "none"}, "notes_on_the_results": {"notes": ["No permittivity is given. In r²SCAN the crystal has no gap, so it screens a steady field completely.", "The crystal has no gap in r²SCAN, and a separate run found one of 0.48 eV in HSE06. In our tests on eight semiconductors of Ru or Ir, HSE06's gaps were 0.3 eV wider than measured on average, and r²SCAN's were the nearer in six. Band gap in HSE06, with spin–orbit coupling: 0.47 eV, against 0.48 eV without it. With it the least direct gap is 0.51 eV.", "The remaining notes are on the crystal's structure and ground state.", "The ground state's bands, in r²SCAN, touch or overlap only slightly, and that functional can close a real gap."]}}